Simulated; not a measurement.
{"step": "CCHC* → CHC* + C*", "covered_by": "N*, 6 in the cell, or 6.0 a nm²", "face": "Rh(111)", "about": "Part of a network of reactions for the thermal atomic layer deposition of Rh on itself. The slab was cut from the crystal at rev-vdW-DF2's lattice (a = 3.811 Å), and is 6.6 Å thick, with its lowest 50% of atoms held. In rev-vdW-DF2's tests of this slab with Cl, CO and an adatom, a finer k-mesh than the energies' moved an energy of adsorption by up to 0.01 eV (0.6%), a wider cell (where the site was the same) by 0.04 eV (2.1%), and more held layers by 0.06 eV (3.0%), where the percentages are of those energies' mean size. The clean slab has no moment in rev-vdW-DF2, but r²SCAN+rVV10 has a magnetic state that is 3 meV an atom lower, which isn't used.", "method": "Plane-wave PAW DFT in our DFT code. rev-vdW-DF2 made the structures and vibrations, from starts that learned potentials proposed, and r²SCAN+rVV10, optB88-vdW and RPBE are single points on those structures. optB88-vdW is close kin to rev-vdW-DF2, so their agreement shows little. RPBE has no dispersion, so it binds large fragments too weakly, to the slab and to each other. A star marks what is adsorbed. Energies are electronic, with no zero-point energy unless they say so. PET-MAD ran with D3 dispersion. The slab is Rh64, with its lowest 32 atoms held, in a cell of 1.01 nm² by 22.5 Å, with a dipole correction. Its k-mesh is 2×2 shifted for structures and 3×3 shifted for energies, which are extrapolated from a Gaussian smearing of 0.2 eV. Each energy had a search for lower electronic states. rev-vdW-DF2's also tested for a magnet, and the other methods have spin only where it found one. In a bond or a structure the slab's atoms are marked (s) and the layer's (l), and z is from the slab's highest atom under the layer alone. Atoms count as bonded within 1.22 times the sum of their covalent radii plus 0.1 Å, and hollows of different stacking aren't told apart. Wavenumbers are with the slab held still, so by the reduced mass the stretch of a bond to one of its atoms is too low, by up to about half where that atom is much the lighter. The layer is held still too, so the stretch of a heavy atom's bond to one of its light atoms can be several times too low. The layer's copies are spectators, and whatever the equation names is added to them. Every structure has that same count, which stay whole on the slab but are arranged anew, and its energy is taken against the layer alone, as its own search arranged it, which needn't be the lowest way. What is added can squeeze the spectators into the rest of a small cell, which can cost more than on a wide face at this coverage. Only a metal atom that is added, bare or in a complex, may bond to spectators, and not if one of its ligands is their like. Any other bond to one counts as another species, and so as another step. Whether such a layer would form, or last at a process's temperature, isn't tested here. Each reactant and product is at its lowest found, in a cell of its own with the whole layer.", "the_layer_alone_in_rev-vdW-DF2": {"copies_by_their_bonds": {"N to 3 Rh": 6}}, "search": "The learned potential PET-MAD began 18 scans and 40 guesses with the bonds half made, tried tops in 64 further arrangements of the spectators, and refined the lowest. DFT tried 3 of its lowest paths, and a lower one may exist. Moves between sites, of the spectators too, are taken to be faster than the step.", "known_errors": ["Against 15 barriers of small molecules on Ru, Rh, Ir and NiAl, derived from measurements (three are those of functionals that match molecular beams, one of them RPBE), the mean absolute error was 0.41 eV (46% of the mean size) in rev-vdW-DF2, 0.50 (55%) in r²SCAN+rVV10, 0.35 (39%) in optB88-vdW and 0.16 (18%) in RPBE. On average rev-vdW-DF2 put the 7 from the gas 0.56 eV (77%) too low, the 5 splittings on the surface 0.29 eV (31%) too low and the 3 recombinations 0.28 eV (22%) too high. In rev-vdW-DF2, 29 differences between them of over 0.2 eV (0.87 on average) were 58% off, and 86% had the right sign. So rev-vdW-DF2 missed our pass mark (0.2 eV and 25%, with differences under 50% off and 85% right in sign). RPBE met it. Trends between faces are barely tested. No measured case had a halogen, a precursor or a large ligand, or was on Mo or a silicide.", "That check is of clean faces. Among spectators only two values were checked, water's binding among O on Ru and CO's barrier to burning among O on Rh (with 0.44 of a layer, against the measured 0.5), and the mean absolute error was 0.18 eV (20% of the mean size) in rev-vdW-DF2, 0.33 (37%) in r²SCAN+rVV10, 0.18 (21%) in optB88-vdW and 0.27 (30%) in RPBE. These are too few for a pass.", "A lower arrangement may exist. A fragment that is no step's reactant has seldom had such a start.", "Of 161 random states and tops on covered faces, a search twice as long from another seed found one lower by over 0.1 eV for 29 (18%), by 1.12 eV at most, and only a higher one for 25. It found one for 1 of the 2 that had none.", "In 14 random cases with no spin in the narrower cells, VASP's r²SCAN+rVV10 gave the saddles' heights over their two ends within 0.008 eV of this program's on average (1.0% of their mean size), and 0.04 eV at worst."], "outcome": "The top is a saddle that was converged on DFT's forces, with a negative curvature along its mode. DFT relaxations from its two sides gave the structures before and after it. Those could stop at 0.05 eV/Å, so either may be a shelf and no true minimum.", "top_above_the_reactants_eV": {"covered": {"rev-vdW-DF2": 1.59, "r²SCAN+rVV10": 1.6, "optB88-vdW": 1.55, "RPBE": 1.58, "range": "0.05 eV, 3% of their mean size (0.05 eV without RPBE)"}, "clean": {"rev-vdW-DF2": 1.13, "r²SCAN+rVV10": 1.13, "optB88-vdW": 1.13, "RPBE": 1.18}}, "top_above_the_products_eV": {"covered": {"rev-vdW-DF2": 0.84, "r²SCAN+rVV10": 0.95, "optB88-vdW": 0.77, "RPBE": 0.81, "range": "0.18 eV, 21% of their mean size (0.18 eV without RPBE)"}, "clean": {"rev-vdW-DF2": 1.15, "r²SCAN+rVV10": 1.31, "optB88-vdW": 1.09, "RPBE": 1.11}}, "reaction_energy_eV": {"covered": {"rev-vdW-DF2": 0.75, "r²SCAN+rVV10": 0.65, "optB88-vdW": 0.78, "RPBE": 0.77, "range": "0.13 eV, 18% of their mean size (0.13 eV without RPBE)", "signs": "agree"}, "clean": {"rev-vdW-DF2": -0.02, "r²SCAN+rVV10": -0.18, "optB88-vdW": 0.04, "RPBE": 0.07}}, "rise_of_the_top_from_the_clean_face_eV": {"rev-vdW-DF2": 1.35, "r²SCAN+rVV10": 1.41, "optB88-vdW": 1.31, "RPBE": 1.36, "range": "0.10 eV, 7% of their mean size (0.10 eV without RPBE)", "signs": "agree"}, "rates": {"about": "By transition-state theory, at kT/h over the highest in free energy of the top and the two sides, with no tunnelling, diffusion or count of equivalent paths. Where two fragments meet, a constant is per site, and is to be multiplied by both coverages. The adsorbate's atoms vibrate harmonically on a rigid slab, with imaginary modes and those under 50 cm⁻¹ raised to that, which understates the entropy of what is loosely bound. They leave out the layer's own vibrations and the entropy of its arrangements.", "°C": [200, 300, 400], "forward": {"rev-vdW-DF2_zero_point_change_to_the_top_eV": -0.1, "rev-vdW-DF2_prefactor_over_the_top_at_300_°C_per_s": "2.5e+13", "log10_rate_constant_per_s": {"rev-vdW-DF2": [-2.6, 0.3, 2.3], "r²SCAN+rVV10": [-2.7, 0.2, 2.2], "optB88-vdW": [-2.2, 0.6, 2.6], "RPBE": [-2.5, 0.4, 2.4], "range": [0.5, 0.4, 0.4], "range_without_RPBE": [0.5, 0.4, 0.4]}}, "backward": {"rev-vdW-DF2_zero_point_change_to_the_top_eV": -0.03, "rev-vdW-DF2_prefactor_over_the_top_at_300_°C_per_s": "6.6e+12", "log10_rate_constant_per_s": {"rev-vdW-DF2": [4.1, 5.7, 6.8], "r²SCAN+rVV10": [2.9, 4.7, 5.9], "optB88-vdW": [4.9, 6.3, 7.3], "RPBE": [4.4, 5.9, 7.0], "range": [2.0, 1.6, 1.4], "range_without_RPBE": [2.0, 1.6, 1.4]}}}, "in_rev-vdW-DF2": {"apart": {"CCHC*": "C to 3 Rh (×2); C to 1 Rh", "C*": "C to 3 Rh", "CHC*": "C to 3 Rh; C to 2 Rh"}, "along_the_path": {"before": {"eV_against_the_top_on_the_structures_mesh": -1.57, "parting_C2–C4_Å": 1.44, "bonded": "C to 3 Rh (×2); C to 1 Rh"}, "top": {"eV_against_the_top_on_the_structures_mesh": 0.0, "parting_C2–C4_Å": 2.38, "bonded": "C to 3 Rh (×2); C to 1 Rh"}, "after": {"eV_against_the_top_on_the_structures_mesh": -0.27, "parting_C2–C4_Å": 3.12, "bonded": "C to 3 Rh (×2); C to 2 Rh"}}, "at_the_top": {"bonds_to_the_slab_Å": {"C1–Rh(s)": [2.01, 2.03, 2.13], "C2–Rh(s)": [2.14], "C4–Rh(s)": [1.83, 1.9, 2.02]}, "own_bonds_Å": {"C1–C2": 1.3, "C2–H3": 1.08}, "bader_charge_e": -0.56, "bader_charges_e": {"C1": -0.23, "C2": -0.19, "H3": 0.18, "C4": -0.33}, "work_function_eV": {"the_layer_alone": 6.04, "with_it": 5.64}, "wavenumbers_cm-1": "102i 247 319 331 373 460 475 552 636 779 1504 3229", "to_the_nearest_spectators_Å": ["C4–N(l) 3.01", "C1–N(l) 3.14", "C1–N(l) 3.14"], "structure_Å": "C1 0.00 0.00 1.21; C2 -0.90 -0.66 1.90; H3 -1.29 -1.08 2.81; C4 -2.88 0.15 0.86; Rh(s) -1.42 -0.78 -0.17; Rh(s) 0.00 1.54 -0.08; Rh(s) 1.31 -0.83 -0.11; Rh(s) -2.78 1.59 -0.26; Rh(s) -4.17 -0.86 -0.10; N(l) -4.30 -2.50 0.94; N(l) 2.73 -1.53 1.02; N(l) 0.05 3.14 1.05"}}, "run_times": ["a search for a fragment's layers with the learned potential PET-MAD (84 atoms): 974 s on 16 vCPUs (AMD EPYC).", "anneals by molecular dynamics, and relaxations with a learned potential, and not DFT (70 atoms): 98 s on one shared H100.", "relaxations with a learned potential, and not DFT (70 atoms): 1 s on one shared H100.", "rev-vdW-DF2 relaxation of a slab in our DFT code, 5 runs (70 atoms): 39 to 133 s each on 16 vCPUs (AMD EPYC, Intel Xeon).", "rev-vdW-DF2 single point on a slab in our DFT code, with a search for lower electronic states, 3 runs (70 to 74 atoms): 51 to 264 s each on 16 vCPUs (AMD EPYC, Intel Xeon).", "a search for a fragment's poses with the learned potential PET-MAD (68 atoms): 337 s on 16 vCPUs (AMD EPYC).", "a search for a step's saddles with the learned potential PET-MAD, 2 runs (68 to 74 atoms): 368 to 717 s each on 16 vCPUs (AMD EPYC).", "a search for a fragment's poses among spectators with the learned potential PET-MAD (74 atoms): 255 s on 16 vCPUs (AMD EPYC).", "rev-vdW-DF2 search for a saddle and its ends in our DFT code, with the learned potential PET-MAD choosing the steps (74 atoms): 1,173 s on 16 vCPUs (Intel Xeon).", "r²SCAN+rVV10 single point on a slab in our DFT code, with a search for lower electronic states, 2 runs (70 to 74 atoms): 158 to 325 s each on 16 vCPUs (AMD EPYC, Intel Xeon).", "optB88-vdW single point on a slab in our DFT code, with a search for lower electronic states, 2 runs (70 to 74 atoms): 44 to 51 s each on 16 vCPUs (AMD EPYC).", "RPBE single point on a slab in our DFT code, with a search for lower electronic states, 2 runs (70 to 74 atoms): 36 to 41 s each on 16 vCPUs (AMD EPYC).", "rev-vdW-DF2 force constants of an adsorbate by finite differences in our DFT code (74 atoms): 654 s on 16 vCPUs (Intel Xeon)."]}